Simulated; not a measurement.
{"step": "CH3N* → CH2N* + H*", "face": "PtSi(011)", "about": "Part of a network of reactions for the thermal atomic layer deposition of PtSi on itself. The slab was cut from the crystal at rev-vdW-DF2's lattice (a = 5.657, b = 3.626, c = 5.967 Å), and is 8.2 Å thick, with its lowest 50% of atoms held and Si outermost. In rev-vdW-DF2 it had the lowest surface energy of 37 endings of 9 low-index faces that aren't polar, each in its smallest cell, at chemical potentials midway between those of the film's equilibria with its two neighbouring solids. In rev-vdW-DF2's tests of this slab with Cl, CO and an adatom, a finer k-mesh than the energies' moved an energy of adsorption by up to 0.02 eV (1.4%), and more held layers by 0.11 eV (9.7%), where the percentages are of those energies' mean size.", "method": "Plane-wave PAW DFT in our DFT code. rev-vdW-DF2 made the structures and vibrations, from starts that learned potentials proposed, and r²SCAN+rVV10, optB88-vdW and RPBE are single points on those structures. optB88-vdW is close kin to rev-vdW-DF2, so their agreement shows little, and RPBE has no dispersion, so it binds large fragments too weakly. A star marks what is adsorbed. Each fragment is alone in its cell on a clean face, where a film that grows is crowded and rough. Energies are electronic, with no zero-point energy unless they say so. The slab is Pt48Si48, with its lowest 48 atoms held, in a cell of 1.58 nm² by 25 Å, with a dipole correction. Its k-mesh is 2×2 shifted for structures and 2×2 shifted for energies, which are extrapolated from a Gaussian smearing of 0.2 eV. Each energy had a search for lower electronic states. rev-vdW-DF2's also tested for a magnet, and the other methods have spin only where it found one. Wavenumbers are with the slab held still, so by the reduced mass the stretch of a bond to one of its atoms is too low, by up to about half where that atom is much the lighter. Reactants and products are each at their lowest found, and apart, from runs that aren't among those timed here. Atoms count as bonded within 1.22 times the sum of their covalent radii plus 0.1 Å, and hollows of different stacking aren't told apart.", "search": "The learned potential PET-MAD began 18 scans and 40 guesses with the bonds half made, and refined the lowest, which it also tried at 24 other places. Another learned potential climbed from 32 copies of the lowest tops. DFT tried 2 of the lowest paths, and a lower one may exist. Moves between sites and conformers are taken to be faster than the step. One calculator jumped between all these structures, which is the likely cause of any warning on its trajectory's energy.", "known_errors": ["Against 15 barriers of small molecules on Ru, Rh, Ir and NiAl, derived from measurements (three are those of functionals that match molecular beams, one of them RPBE), the mean absolute error was 0.41 eV (46% of the mean size) in rev-vdW-DF2, 0.50 (55%) in r²SCAN+rVV10, 0.35 (39%) in optB88-vdW and 0.16 (18%) in RPBE. On average rev-vdW-DF2 put the 7 from the gas 0.56 eV (77%) too low, the 5 splittings on the surface 0.29 eV (31%) too low and the 3 recombinations 0.28 eV (22%) too high. In rev-vdW-DF2, 29 differences between them of over 0.2 eV (0.87 on average) were 58% off, and 86% had the right sign. So rev-vdW-DF2 missed our pass mark (0.2 eV and 25%, with differences under 50% off and 85% right in sign). RPBE met it. Trends between faces are barely tested. No measured case had a halogen, a precursor or a large ligand, or was on Mo or a silicide.", "A random 162 steps were searched again on PET-MAD alone, about three times as hard and from another seed. In rev-vdW-DF2 its top was over 0.1 eV lower (about 14% of a typical barrier) in 24, and that much higher in 11. Only 10 of the lower ones were converged saddles that lead to the products, and those were at most 0.5 eV lower.", "As a test of the program alone, VASP made r²SCAN+rVV10 single points on the same structures for 1099 steps of smaller fragments without spin. Its barriers differed from our DFT code's by a mean 0.004 eV (0.6% of their mean size), and by at most 0.03."], "outcome": "The top is a saddle that was converged on DFT's forces, with a negative curvature along its mode. DFT relaxations from its two sides gave the structures before and after it. Those could stop at 0.05 eV/Å, so either may be a shelf and no true minimum.", "top_above_the_reactants_eV": {"rev-vdW-DF2": 0.54, "r²SCAN+rVV10": 0.5, "optB88-vdW": 0.63, "RPBE": 0.54, "range": "0.13 eV, 24% of their mean size (0.13 eV without RPBE)"}, "reaction_energy_eV": {"rev-vdW-DF2": -0.37, "r²SCAN+rVV10": -0.5, "optB88-vdW": -0.34, "RPBE": -0.43, "range": "0.16 eV, 39% of their mean size (0.16 eV without RPBE)", "signs": "agree"}, "rates": {"about": "By transition-state theory, at kT/h over the highest in free energy of the top and the two sides, with no tunnelling, diffusion or count of equivalent paths. Where two fragments meet, a constant is per site, and is to be multiplied by both coverages. The adsorbate's atoms vibrate harmonically on a rigid slab, with imaginary modes and those under 50 cm⁻¹ raised to that, which understates the entropy of what is loosely bound.", "°C": [200, 300, 400], "forward": {"rev-vdW-DF2_zero_point_change_to_the_top_eV": -0.18, "rev-vdW-DF2_prefactor_over_the_top_at_300_°C_per_s": "4.3e+12", "log10_rate_constant_per_s": {"rev-vdW-DF2": [8.6, 9.4, 9.9], "r²SCAN+rVV10": [9.1, 9.7, 10.2], "optB88-vdW": [7.7, 8.6, 9.3], "RPBE": [8.7, 9.4, 10.0], "range": [1.4, 1.1, 0.9], "range_without_RPBE": [1.4, 1.1, 0.9]}}, "backward": {"rev-vdW-DF2_zero_point_change_to_the_top_eV": -0.04, "rev-vdW-DF2_prefactor_over_the_top_at_300_°C_per_s": "2.1e+12", "log10_rate_constant_per_s": {"rev-vdW-DF2": [3.0, 4.7, 5.8], "r²SCAN+rVV10": [2.1, 3.9, 5.1], "optB88-vdW": [2.4, 4.1, 5.4], "RPBE": [2.4, 4.2, 5.4], "range": [0.9, 0.8, 0.7], "range_without_RPBE": [0.9, 0.8, 0.7]}}}, "in_rev-vdW-DF2": {"apart": {"CH3N*": "N to 2 Si", "CH2N*": "N to 1 Si", "H*": "H to 1 Si"}, "along_the_path": {"before": {"eV_against_the_top_on_the_structures_mesh": -0.15, "parting_C1–H2_Å": 1.12, "bonded": "N to 1 Si"}, "top": {"eV_against_the_top_on_the_structures_mesh": 0.0, "parting_C1–H2_Å": 1.36, "bonded": "H to 1 Si; N to 1 Si"}, "after": {"eV_against_the_top_on_the_structures_mesh": -0.85, "parting_C1–H2_Å": 3.86, "bonded": "H to 1 Si; N to 1 Si"}}, "at_the_top": {"bonds_to_the_slab_Å": {"H2–Si(s)": [1.76], "N5–Si(s)": [1.66]}, "own_bonds_Å": {"C1–H2": 1.36, "C1–H3": 1.11, "C1–H4": 1.1, "C1–N5": 1.34}, "bader_charge_e": -1.13, "bader_charges_e": {"C1": 0.52, "H2": -0.2, "H3": 0.04, "H4": 0.04, "N5": -1.53}, "work_function_eV": {"clean": 5.07, "with_it": 4.9}, "largest_move_of_a_slab_atom_Å": 0.13, "wavenumbers_cm-1": "694i 75 122 210 407 481 586 1038 1069 1151 1301 1429 1480 2882 2958", "structure_Å": "C1 0.00 0.00 2.25; H2 -0.86 -0.75 1.50; H3 -0.76 0.71 2.62; H4 0.26 -0.78 2.98; N5 1.01 0.48 1.50; Si(s) -1.27 -1.37 -0.09; Si(s) 1.10 1.13 -0.03"}}, "doubts": ["Some of these results are doubtful; see the notes after them."], "notes_on_the_results": {"doubts": ["CH3N* moves an atom of the slab by 1.42 Å, so it doesn't simply lie on the face as that was cut."]}, "run_times": ["a search for a fragment's poses with the learned potential PET-MAD (101 atoms): 210 s on 16 vCPUs (AMD EPYC).", "a search for a step's saddles with the learned potential PET-MAD (101 atoms): 1,752 s on 16 vCPUs (Intel Xeon).", "rev-vdW-DF2 search for a saddle and its ends in our DFT code, with the learned potential PET-MAD choosing the steps (101 atoms): 767 s on 16 vCPUs (AMD EPYC).", "rev-vdW-DF2 relaxation of a slab in our DFT code (96 atoms): 43 s on 16 vCPUs (AMD EPYC).", "rev-vdW-DF2 single point on a slab in our DFT code, with a search for lower electronic states, 3 runs (96 to 101 atoms): 25 to 357 s each on 16 vCPUs (AMD EPYC).", "r²SCAN+rVV10 single point on a slab in our DFT code, with a search for lower electronic states, 2 runs (96 to 101 atoms): 137 to 167 s each on 16 vCPUs (AMD EPYC).", "optB88-vdW single point on a slab in our DFT code, with a search for lower electronic states, 2 runs (96 to 101 atoms): 42 to 110 s each on 16 vCPUs (AMD EPYC, Intel Xeon).", "RPBE single point on a slab in our DFT code, with a search for lower electronic states, 2 runs (96 to 101 atoms): 25 to 36 s each on 16 vCPUs (AMD EPYC).", "searches for saddles and their ends with a learned potential, and not DFT (101 atoms): 22 s on one shared H100.", "rev-vdW-DF2 force constants of an adsorbate by finite differences in our DFT code (101 atoms): 581 s on 16 vCPUs (AMD EPYC)."]}